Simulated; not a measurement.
{"material": "amorphous SiO₂/largely crystalline HfO₂ with an oxide layer of 75% Ga and 25% Sc", "family": "dipole layers between amorphous silica and largely crystalline hafnia", "design": {"dopant": "Sc", "codopant": "Ga", "share": 75}, "added_cations_1e14_per_cm2": {"Ga": 5.44, "Sc": 1.81}, "method": "Learned potentials made this structure. NEP89 quenched the two films, and PET-MAD relaxed them, and then, with every mass set to 25 u, melted the middle of the stack at 5000 K, held it at 3200 K for 4.5 ps, cooled it to 1400 K in 9 ps and then to 100 K, and relaxed it. r²SCAN at 500 eV (PAW, Γ point, dipole correction) then relaxed it for up to 12 steps, towards 0.12 eV/Å. Atoms tagged 0 stayed where the potentials put them, and those tagged 2 moved as one body. The undoped stacks' and crystalline oxides' values were calculated beforehand in the DFT code, with the same PAW files. A threshold shift is the vacuum step of a blank, which is the same stack with a layer of HfO₂, less this stack's.", "check_against_measurements": "This method missed its check: for six elements, differences between mean shifts were 0.32 V off, where 0.25 was allowed and predicting no change gives 0.44. That supports a large change's direction, and not its size. The other quantities are unchecked. No measured shift was compared for Ga. Measured with Sc alone, in other stacks: −0.05 V for a whole film of its oxide, with fixed charge taken out (Adachi et al., ECS Transactions 11(4), 157, 2007).", "limits": "There is no silicon channel, gate metal or fixed charge, and the layer was put at the interface by hand. The potentials have no explicit long-range electrostatics. PET-MAD's energies favour large dipoles more than r²SCAN's do, so it probably exaggerates differences between layers. The slab's free faces can set its gap. The melt's height is fixed by an assumed volume for each oxide, which the added thickness mostly repeats.", "note": "This is one small glass. Its step scatters from glass to glass by 0.6 to 1.2 V, depending on the layer, so only the mean of many is a prediction. A state's shares are as the DFT code divides it among the atoms, and another division would give other shares.", "zero_of_the_shifts": "The blank only adds HfO₂ to HfO₂, which should shift nothing, yet its vacuum step lies 0.26 ± 0.05 V from that of the stack with no layer, for an unknown cause. So the zero of these shifts is unsure by about that much, and those from the blank were mostly more negative than the measured ones.", "threshold_shift_of_all_cells_V": {"mean": 0.043, "standard_error": 0.068, "cells": 127, "mean_from_the_stack_with_no_layer": 0.308}, "r2SCAN": {"vacuum_step_hafnia_less_silica_eV": -0.801, "slab_gap_eV": 3.473, "highest_filled_state_shares": {"O": 0.95, "Si": 0.0, "Hf": 0.05, "Ga": 0.0, "Sc": 0.0}, "lowest_empty_state_shares": {"O": 0.33, "Si": 0.03, "Hf": 0.03, "Ga": 0.12, "Sc": 0.49}, "threshold_shift_V": -1.105, "largest_force_left_eV_per_angstrom": 0.076, "dopants": {"Ga": {"effective_coordination_number": 4.01, "oxygen_bond_angstrom": 1.862, "share_of_its_oxygens_on_Si": 0.41, "share_of_its_oxygens_on_Hf": 0.55}, "Sc": {"effective_coordination_number": 4.74, "oxygen_bond_angstrom": 2.102, "share_of_its_oxygens_on_Si": 0.7, "share_of_its_oxygens_on_Hf": 0.4}}, "Si_O_Si_bridges": 41, "oxygens_on_one_Si": 16, "O_O_bonds": 0}, "structure_from_the_learned_potentials": {"cell_angstrom": [10.5, 10.5, 29.0], "elements": "O O O O O Si O Si O O O O Si O Si O Si O Si O O O O Si O Si Si Si O Si O O O Si O Si Si O Si Si O O Si O O Si O Si O O O O O O O Si Si O O O O Si O O O O O O Si O O Si O Hf O O O O Hf Hf O O Hf O O Hf O O Hf O Hf O O O O O Hf O Hf O O O O O O O Hf O O O Hf Hf Hf O O Hf O Hf Hf O O O Hf Hf Hf O O O O O O Hf Hf Hf O O Hf O O O O O O Hf O O Ga Ga O Sc O Ga Ga O Sc O O O Ga O O O O Ga", "tags": "00010111010101100110000000010110111000000010110111001100010111111011110112222121121122112121222212112222122121122112121222111122211211121111121211111111111111111111", "positions_angstrom": [[1.98, 3.914, 8.084], [7.871, 2.614, 8.201], [5.545, 5.747, 6.705], [4.476, 7.132, 9.738], [4.013, 0.08, 6.125], [1.464, 1.874, 12.156], [6.06, 5.222, 10.628], [9.367, 5.37, 13.545], [9.98, 6.447, 5.324], [7.688, 2.382, 12.55], [4.756, 4.007, 8.473], [10.366, 1.726, 12.512], [0.583, 4.335, 8.813], [5.848, 8.93, 10.812], [2.544, 8.345, 11.644], [0.914, 9.46, 9.063], [7.845, 2.907, 6.586], [4.325, 4.931, 16.784], [2.082, 10.443, 9.644], [8.814, 4.104, 6.065], [8.344, 1.584, 5.751], [6.611, 7.559, 8.382], [1.002, 4.284, 5.67], [5.262, 9.753, 6.741], [1.362, 9.98, 6.549], [8.335, 0.04, 6.273], [10.143, 5.045, 6.164], [8.882, 1.257, 12.082], [5.351, 8.254, 6.118], [6.671, 2.746, 13.951], [1.87, 3.402, 12.216], [2.798, 0.661, 8.377], [9.398, 6.593, 16.746], [5.307, 8.517, 12.3], [0.254, 5.71, 18.723], [9.176, 7.733, 5.962], [5.084, 4.227, 6.904], [10.095, 8.07, 7.259], [2.203, 3.553, 6.495], [0.196, 9.522, 7.614], [6.27, 3.27, 6.336], [4.989, 9.603, 8.328], [2.831, 4.314, 16.641], [9.394, 0.018, 7.528], [8.767, 1.266, 10.457], [5.087, 3.969, 10.014], [2.123, 1.965, 6.19], [4.474, 6.128, 11.027], [8.588, 10.344, 12.844], [5.976, 2.804, 10.631], [6.756, 10.362, 6.612], [8.835, 9.25, 5.344], [2.34, 1.059, 13.296], [6.213, 9.075, 13.444], [10.26, 2.956, 8.986], [2.582, 0.539, 6.778], [6.294, 7.138, 6.835], [2.945, 9.256, 10.37], [7.734, 7.048, 6.154], [2.79, 6.71, 11.587], [8.322, 3.835, 10.476], [7.069, 3.878, 11.548], [5.265, 6.835, 12.372], [9.572, 4.286, 14.731], [1.692, 1.076, 10.731], [10.331, 5.324, 7.766], [3.786, 4.647, 10.79], [0.796, 5.205, 10.109], [8.78, 2.625, 9.522], [5.458, 1.629, 14.122], [3.7, 4.014, 6.087], [5.487, 8.354, 9.3], [7.818, 1.751, 14.907], [1.89, 7.411, 22.149], [5.388, 0.728, 23.676], [0.14, 1.041, 21.85], [5.387, 3.535, 23.614], [8.86, 4.616, 19.944], [8.891, 2.16, 22.144], [6.998, 10.41, 14.679], [2.899, 3.115, 15.512], [1.888, 0.728, 23.672], [3.48, 2.175, 19.178], [0.21, 5.863, 12.836], [5.392, 8.788, 23.622], [5.391, 7.412, 22.153], [7.474, 1.856, 17.838], [0.814, 8.37, 17.532], [3.641, 10.076, 23.248], [1.959, 7.954, 20.0], [0.142, 10.078, 23.246], [2.422, 3.668, 18.096], [3.64, 1.042, 21.856], [8.89, 5.975, 23.674], [5.385, 5.974, 23.676], [7.144, 8.82, 21.671], [3.852, 1.428, 15.431], [0.14, 6.294, 21.854], [9.504, 1.014, 18.42], [5.398, 7.69, 20.066], [1.888, 5.974, 23.67], [3.64, 6.295, 21.854], [1.886, 3.535, 23.609], [7.139, 6.296, 21.861], [0.583, 0.079, 19.148], [3.633, 3.564, 21.659], [0.137, 4.824, 23.238], [3.247, 0.241, 19.048], [0.14, 8.815, 21.668], [4.004, 7.708, 17.859], [8.699, 3.199, 16.162], [3.636, 4.825, 23.24], [5.389, 2.16, 22.147], [8.977, 2.206, 20.018], [4.451, 1.88, 17.296], [7.141, 10.078, 23.252], [5.412, 2.419, 19.889], [1.889, 2.16, 22.14], [7.108, 8.736, 19.578], [1.893, 8.786, 23.618], [8.889, 3.536, 23.613], [0.135, 3.566, 21.656], [0.246, 3.788, 19.478], [5.381, 6.345, 17.617], [0.175, 8.756, 19.528], [8.341, 9.073, 15.268], [7.138, 3.569, 21.661], [7.14, 1.045, 21.862], [8.892, 8.787, 23.626], [6.34, 5.262, 19.098], [5.686, 10.427, 16.108], [7.138, 4.825, 23.245], [7.186, 3.441, 19.426], [3.758, 8.864, 19.458], [8.918, 7.528, 19.998], [8.895, 0.729, 23.673], [8.583, 5.999, 18.578], [10.085, 2.987, 17.741], [6.922, 3.95, 15.055], [7.21, 7.522, 17.884], [2.55, 10.351, 15.621], [3.649, 8.818, 21.666], [6.294, 6.652, 15.679], [8.891, 7.414, 22.154], [8.616, 6.786, 14.091], [3.731, 8.885, 12.702], [7.952, 7.439, 15.998], [1.477, 5.097, 11.73], [1.192, 8.835, 12.369], [6.511, 5.641, 13.954], [0.523, 9.06, 14.75], [0.828, 9.86, 16.416], [0.74, 6.54, 17.118], [5.756, 10.041, 19.003], [9.536, 8.642, 13.586], [1.699, 2.435, 20.085], [5.927, 3.914, 12.89], [8.662, 9.774, 18.873], [5.941, 0.812, 17.728], [7.898, 4.406, 17.471], [10.095, 0.665, 16.532], [8.039, 4.986, 12.606], [1.809, 5.489, 16.173], [1.938, 9.871, 13.849]]}, "structure_after_r2SCAN": {"cell_angstrom": [10.5, 10.5, 29.0], "elements": "O O O O O Si O Si O O O O Si O Si O Si O Si O O O O Si O Si Si Si O Si O O O Si O Si Si O Si Si O O Si O O Si O Si O O O O O O O Si Si O O O O Si O O O O O O Si O O Si O Hf O O O O Hf Hf O O Hf O O Hf O O Hf O Hf O O O O O Hf O Hf O O O O O O O Hf O O O Hf Hf Hf O O Hf O Hf Hf O O O Hf Hf Hf O O O O O O Hf Hf Hf O O Hf O O O O O O Hf O O Ga Ga O Sc O Ga Ga O Sc O O O Ga O O O O Ga", "tags": "00010111010101100110000000010110111000000010110111001100010111111011110112222121121122112121222212112222122121122112121222111122211211121111121211111111111111111111", "positions_angstrom": [[1.98, 3.914, 8.084], [7.871, 2.614, 8.201], [5.545, 5.747, 6.705], [4.497, 7.178, 9.737], [4.013, 0.08, 6.125], [1.533, 1.926, 12.1], [6.101, 5.313, 10.629], [9.539, 5.496, 13.474], [9.98, 6.447, 5.324], [7.82, 2.505, 12.544], [4.756, 4.007, 8.473], [10.441, 1.85, 12.482], [0.583, 4.335, 8.813], [5.859, 8.992, 10.813], [2.547, 8.39, 11.639], [0.914, 9.46, 9.063], [7.845, 2.907, 6.586], [4.752, 5.138, 16.839], [2.073, 10.458, 9.641], [8.814, 4.104, 6.065], [8.344, 1.584, 5.751], [6.611, 7.559, 8.382], [1.002, 4.284, 5.67], [5.262, 9.753, 6.741], [1.362, 9.98, 6.549], [8.335, 0.04, 6.273], [10.143, 5.045, 6.164], [8.973, 1.35, 12.073], [5.351, 8.254, 6.118], [6.894, 2.86, 13.984], [1.983, 3.441, 12.144], [2.798, 0.661, 8.377], [9.874, 6.824, 16.647], [5.357, 8.618, 12.331], [0.741, 5.936, 18.635], [9.176, 7.733, 5.962], [5.084, 4.227, 6.904], [10.095, 8.07, 7.259], [2.203, 3.553, 6.495], [0.196, 9.522, 7.614], [6.27, 3.27, 6.336], [4.989, 9.603, 8.328], [3.268, 4.515, 16.656], [9.394, 0.018, 7.528], [8.772, 1.326, 10.46], [5.132, 4.042, 10.02], [2.123, 1.965, 6.19], [4.541, 6.213, 11.052], [8.715, 10.432, 12.834], [6.021, 2.904, 10.68], [6.756, 10.362, 6.612], [8.835, 9.25, 5.344], [2.442, 1.109, 13.168], [6.229, 9.243, 13.469], [10.26, 2.956, 8.986], [2.582, 0.539, 6.778], [6.294, 7.138, 6.835], [2.966, 9.303, 10.376], [7.734, 7.048, 6.154], [2.86, 6.774, 11.597], [8.343, 3.922, 10.435], [7.14, 3.99, 11.562], [5.324, 6.941, 12.392], [9.77, 4.415, 14.652], [1.659, 1.122, 10.666], [10.331, 5.324, 7.766], [3.84, 4.735, 10.798], [0.833, 5.222, 10.088], [8.775, 2.672, 9.522], [5.687, 1.733, 14.115], [3.7, 4.014, 6.087], [5.507, 8.385, 9.306], [8.066, 1.866, 14.886], [2.398, 7.632, 22.11], [5.896, 0.949, 23.638], [0.648, 1.263, 21.812], [5.895, 3.756, 23.576], [9.373, 4.827, 19.871], [9.399, 2.382, 22.105], [7.251, 10.512, 14.641], [3.33, 3.269, 15.579], [2.396, 0.95, 23.633], [3.967, 2.411, 19.214], [0.378, 5.96, 12.746], [5.899, 9.009, 23.584], [5.899, 7.633, 22.115], [7.929, 2.08, 17.799], [1.274, 8.577, 17.498], [4.149, 10.298, 23.21], [2.456, 8.176, 19.964], [0.65, 10.3, 23.208], [2.827, 3.914, 18.124], [4.147, 1.264, 21.818], [9.398, 6.197, 23.635], [5.893, 6.196, 23.638], [7.652, 9.041, 21.633], [4.26, 1.563, 15.566], [0.648, 6.516, 21.816], [9.978, 1.213, 18.397], [5.886, 7.868, 20.001], [2.396, 6.196, 23.631], [4.147, 6.516, 21.815], [2.394, 3.756, 23.571], [7.647, 6.517, 21.823], [1.073, 0.284, 19.07], [4.141, 3.786, 21.621], [0.645, 5.045, 23.2], [3.753, 0.477, 19.033], [0.647, 9.036, 21.63], [4.445, 7.938, 17.828], [9.02, 3.326, 16.156], [4.144, 5.046, 23.202], [5.896, 2.382, 22.109], [9.473, 2.406, 19.981], [4.933, 2.159, 17.357], [7.649, 10.299, 23.214], [5.927, 2.596, 19.884], [2.396, 2.381, 22.102], [7.608, 8.919, 19.545], [2.401, 9.007, 23.579], [9.396, 3.758, 23.574], [0.643, 3.787, 21.617], [0.757, 3.993, 19.397], [5.816, 6.553, 17.677], [0.672, 8.965, 19.494], [8.625, 9.22, 15.216], [7.646, 3.79, 21.623], [7.648, 1.267, 21.824], [9.399, 9.008, 23.587], [6.772, 5.424, 19.116], [6.028, 10.642, 16.169], [7.646, 5.047, 23.207], [7.671, 3.672, 19.423], [4.252, 9.091, 19.428], [9.416, 7.728, 19.952], [9.402, 0.95, 23.635], [9.119, 6.206, 18.503], [10.506, 3.195, 17.686], [7.147, 4.058, 15.09], [7.684, 7.69, 17.854], [2.909, 10.54, 15.596], [4.156, 9.04, 21.628], [6.655, 6.814, 15.709], [9.399, 7.636, 22.115], [8.862, 6.932, 14.042], [3.74, 8.952, 12.722], [8.343, 7.561, 15.95], [1.614, 5.129, 11.665], [1.2, 8.894, 12.327], [6.703, 5.744, 14.021], [0.871, 9.18, 14.751], [1.192, 10.058, 16.382], [1.215, 6.77, 17.025], [6.254, 10.242, 19.016], [9.868, 8.771, 13.542], [2.166, 2.617, 20.057], [6.086, 4.038, 12.948], [9.141, 9.975, 18.833], [6.387, 1.049, 17.779], [8.341, 4.661, 17.404], [10.459, 0.864, 16.467], [8.173, 5.127, 12.576], [2.274, 5.682, 16.106], [2.282, 9.964, 13.842]]}, "run_times": ["melt and quench of 2 cells with the learned potential PET-MAD, 64 runs (164 atoms): 2,055 to 5,384 s each on 4 vCPUs (AMD EPYC, Intel Xeon).", "r²SCAN relaxation, 128 runs (164 atoms): 103 to 858 s each on 16 vCPUs (AMD EPYC, Intel Xeon).", "HSE06 single point, 4 runs (164 atoms): 388 to 704 s each on 16 vCPUs (AMD EPYC, Intel Xeon)."]}